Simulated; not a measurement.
{"formula": "CuMn4S8", "space_group": "F-43m", "property": "band gap", "method": {"name": "HSE06, without phonons or spin–orbit coupling", "program": "dft", "known_error": "In our tests HSE06 and r²SCAN disagreed on which magnets are half-metals, as on Co₂MnSi and Co₂FeSi, and we have no test of one spin's gap against measurement."}, "notes": ["HSE06 exaggerates a metal's splitting of the spins, and can make a half-metal of one that really has no such gap, or no moments.", "The calculation keeps the crystal's symmetry, so it could miss a gap that needs orbitals or charges to order, or atoms to pair.", "The remaining notes are on the crystal's structure and ground state.", "Without a U, r²SCAN can turn an insulating sulfide or selenide with moments into a metal, as r²SCAN did GaV₄S₈ in our tests, though most such metals had no gap in HSE06 either.", "r²SCAN can give a metal moments that are too large, or that the real one lacks, and can choose the wrong order."], "structure": {"cell": {"a": 9.762}, "sites": [["Cu", "4a", 0, 0, 0], ["Mn", "16e", 0.3784, 0.3784, 0.3784], ["S", "16e", 0.1329, 0.1329, 0.1329], ["S", "16e", 0.619, 0.619, 0.619]], "relaxed_in": "r²SCAN", "starting_structure": "a calculated one from the Alexandria database"}, "values": {"band_gap_eV": 0.0, "gap_of_one_spin_eV": 1.57}, "ground_state": {"method": "r²SCAN", "program": "dft", "energy_above_hull_meV_per_atom": 6, "band_gap_eV": 0.0, "magnetic_order": "ferromagnetic"}, "notes_on_the_results": {"notes": ["It is a half-metal in HSE06: the minority spin has a gap of 1.57 eV, with the Fermi level about 0.7 eV above the gap's lower edge.", "In r²SCAN it isn't a half-metal."]}, "run_times": {"this_property": ["HSE06 single point with band energies, 2 runs (13 atoms, 4×4×4 k-mesh, bands at 3 k-points, spin-polarised): 59 to 67 s each on 16 vCPUs (AMD EPYC).", "PBEsol+U single point, 6 runs (13 atoms, 16 k-points, spin-polarised): 8 to 15 s each on 4 vCPUs (AMD EPYC), summing to 72 s.", "PBEsol+U search for the lowest filling of the orbitals (13 atoms, 16 k-points, spin-polarised, light settings): 64 s on 4 vCPUs (AMD EPYC).", "Together these used 43 vCPU-minutes."]}}